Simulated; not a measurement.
{"property": "how strain changes a hop's barrier", "host": "silicon", "formula": "Si", "defect": "an interstitial W", "symbol": "W_i", "method": "Plane-wave PAW DFT, in a supercell of 256 sites with one k-point away from Γ, Gaussian smearing of 0.01 eV and no symmetry, at 0 K and without vibrations, dispersion or spin–orbit coupling. The starts are the lowest form and the highest saddle of the lowest path for long-range travel that a search with elastic bands had found in r²SCAN, without strain and with an older build. r²SCAN relaxed the atoms to 0.005 eV/Å without strain, and to 0.01 at each strain of the series. The saddle, to twice those forces, came from a minimum-mode search that tested its curvature and order once but not its ends, and was mostly followed by relaxations across that mode and our own Newton steps along it. HSE06 and PBEsol each moved the atoms again, without strain. Each method has its own lattice and elastic constants, and its cutoff's middle is 450 eV in r²SCAN, 390 eV in HSE06 and 390 eV in PBEsol. Each relaxed cell was searched for lower electronic states, with an open shell's net spin held. A strained one starts from the unstrained structure and magnetic order, so another form may come lower under strain. Dipoles come from the stress less the perfect supercell's, averaged over the defect's own symmetry. Charged formation energies have Kumagai and Oba's correction, with r²SCAN's static permittivity and its slope in the strain. Their dipoles take the band edge's own slope, in place of the program's estimated offset. A barrier is a plain difference of energies.", "known_error": "This kind missed its check against measurements. The main methods missed five measured migration volumes, all small, by 93% of their mean size on average. Only one was in a host with a gap, germanium, where r²SCAN has the right sign but over twice the size. No saddle's anisotropy was checked. A migration volume can depend on the supercell's size, mostly in oxides and Ge. In r²SCAN a larger supercell changed 13 of 77 migration volumes by over 10% and 0.5 Å³, with a median of 19% among those. Ten of them were among the 32 in oxides, and two among the five in Ge.", "definitions": "Strain and stress are positive in tension. The conventional cell's a lies along x and its b in the plane of x and y, and tensors are listed as xx, yy, zz, yz, xz and xy. The elastic dipole is minus the formation energy's slope in the strain, with the atoms' chemical potentials fixed. The relaxation volume is that energy's slope in the pressure, where 1 Å³ is 6.24 meV/GPa. It's the crystal's change of volume at a fixed number of sites. An atom's listed neighbours are only its nearest, and may leave out bonds that are over about a tenth longer. A charged defect's values depend on where its electrons go, and have the Fermi level tied to the valence band's top unless they name the conduction band. Where a strain splits either edge, dipoles and slopes take its mean. The barrier is the saddle's energy over the lowest form's, which needn't lie beside it, and leaves out the defect's formation. The migration dipole is the saddle's less the mean over the lowest form's orientations, and a positive migration volume means that pressure raises the barrier. Under biaxial strain the crystal is a film on the named plane with a free face, and under uniaxial stress a bar along the named direction with free sides, both by linear elasticity. Slopes are for the printed orientation under each equivalent plane or direction. The series takes at each sign the one that lowers the energy most, as if the defect could turn, and does so for the form and the saddle separately, so it gives the easiest copy of this hop, which needn't be enough for long-range travel. The barrier's slopes hold only while a strain splits the lowest form's orientations by less than kT.", "notes": ["By the search, a change of spin on the way could lower the barrier.", "This charge needn't be the stable one at a given Fermi level.", "At a biaxial strain of -2% in r²SCAN, the saddle may have changed its form, as an atom moved 0.40 Å."], "host_crystal": {"space_group": "Fd-3m", "a_b_c_Å": {"r²SCAN": [5.444, 5.444, 5.444], "HSE06": [5.439, 5.439, 5.439], "PBEsol": [5.432, 5.432, 5.432]}, "volume_per_atom_Å3": {"r²SCAN": 20.17, "HSE06": 20.11, "PBEsol": 20.04}, "bulk_modulus_GPa": {"r²SCAN": 97, "HSE06": 98, "PBEsol": 94}, "elastic_constants_in_r²SCAN_GPa": {"C11": 168, "C12": 61, "C44": 81}, "band_gap_eV": {"r²SCAN": 0.77, "HSE06": 1.14, "PBEsol": 0.47}, "gap_under_pressure_meV_per_GPa": {"r²SCAN": -17.7, "HSE06": -17.8, "PBEsol": -18.8}}, "lowest_form": {"charge": 1, "net_spin_μB": 1, "structure_in_r²SCAN": {"point_group_within_0.04_Å": "3m", "in_words": "One W lies between the sites, with 4 Si at 2.44 to 2.49 Å and 6 Si at 2.72 to 2.79 Å. The largest moments, in μB, are 0.35 on W.", "nearest_atoms_Å": ["W 0.00 0.00 0.00", "Si -1.43 -1.43 1.36", "Si 1.36 -1.43 -1.43", "Si -1.43 1.36 -1.43", "Si 1.44 1.44 1.44", "Si 2.72 0.02 0.02", "Si 0.02 2.72 0.02", "Si 0.02 0.02 2.72", "Si -0.01 -0.01 -2.79", "Si -0.01 -2.79 -0.01", "Si -2.79 -0.01 -0.01"]}, "Bader_charges_and_volumes_in_r²SCAN": "W +0.21 e and 18.2 Å³", "elastic_dipole_eV": {"r²SCAN": [2.8, 2.8, 2.8, -0.1, -0.1, -0.1], "HSE06": [2.9, 2.9, 2.9, 0.2, 0.2, 0.2], "PBEsol": [1.8, 1.8, 1.8, -0.5, -0.5, -0.5]}, "relaxation_volume_Å3": {"r²SCAN": 4.6, "HSE06": 4.7, "PBEsol": 3.0}, "relaxation_volume_with_the_Fermi_level_at_the_conduction_band_Å3": {"r²SCAN": 1.8, "HSE06": 1.9, "PBEsol": 0.0}}, "saddle": {"charge": 1, "net_spin_μB": 1, "structure_in_r²SCAN": {"point_group_within_0.04_Å": "3m", "in_words": "One W lies between the sites, with 6 Si at 2.45 to 2.46 Å. The largest moments, in μB, are 1.20 on W.", "nearest_atoms_Å": ["W 0.00 0.00 0.00", "Si -0.94 -0.94 2.07", "Si 0.45 0.45 -2.37", "Si 0.45 -2.37 0.45", "Si 2.07 -0.94 -0.94", "Si -2.37 0.45 0.45", "Si -0.94 2.07 -0.94"]}, "Bader_charges_and_volumes_in_r²SCAN": "W +0.13 e and 19.1 Å³", "elastic_dipole_eV": {"r²SCAN": [10.2, 10.2, 10.2, 0.9, 0.9, 0.9], "HSE06": [10.0, 10.0, 10.0, 0.3, 0.3, 0.3], "PBEsol": [9.0, 9.0, 9.0, 2.5, 2.5, 2.5]}, "relaxation_volume_Å3": {"r²SCAN": 16.8, "HSE06": 16.3, "PBEsol": 15.4}, "relaxation_volume_with_the_Fermi_level_at_the_conduction_band_Å3": {"r²SCAN": 14.0, "HSE06": 13.4, "PBEsol": 12.3}}, "hop": {"largest_moves_between_its_ends": "W by (-0.7, -0.7, -0.7) Å", "barrier_eV": {"r²SCAN": 2.14, "HSE06": 2.16, "PBEsol": 2.24}, "migration_dipole_eV": {"r²SCAN": [7.4, 7.4, 7.4, 0.9, 0.9, 0.9], "HSE06": [7.1, 7.1, 7.1, 0.3, 0.3, 0.3], "PBEsol": [7.2, 7.2, 7.2, 2.5, 2.5, 2.5]}, "migration_volume_Å3": {"r²SCAN": 12.2, "HSE06": 11.5, "PBEsol": 12.3}, "slopes_of_the_barrier": {"meV_per_%_of_biaxial_strain": {"(0 0 1), (0 1 0), (1 0 0)": {"r²SCAN": -93, "HSE06": -89, "PBEsol": -87}}, "meV_per_%_of_strain_under_uniaxial_stress": {"[1 1 0], [0 1 1], [1 0 1]": {"r²SCAN": -53, "HSE06": -45, "PBEsol": -67}, "[1 -1 0], [1 0 -1], [0 1 -1]": {"r²SCAN": -34, "HSE06": -38, "PBEsol": -14}}}, "classical_rates_with_an_assumed_prefactor_of_1e13_per_s": {"at_400_°C": {"log10_of_hops_per_s": {"r²SCAN": -3.0, "HSE06": -3.2, "PBEsol": -3.7}, "factor_at_1_GPa_of_pressure": {"r²SCAN": 0.27, "HSE06": 0.29, "PBEsol": 0.27}, "range_of_the_methods_in_decades": 0.7}, "at_1000_°C": {"log10_of_hops_per_s": {"r²SCAN": 4.5, "HSE06": 4.5, "PBEsol": 4.1}, "factor_at_1_GPa_of_pressure": {"r²SCAN": 0.5, "HSE06": 0.52, "PBEsol": 0.5}, "range_of_the_methods_in_decades": 0.4}}}, "agreement_of_the_methods": "Each of the defect's volumes and slopes has 3 methods. Of the 8 that aren't close to zero, they agree on every sign, and their range is a median 22% of the largest size.", "series_in_r²SCAN": {"hydrostatic_pressure": {"volume_change_%": [-1.5, 0.0, 1.5], "pressure_GPa": [1.5, 0.0, -1.4], "lowest_form": {"mean_distance_from_W_to_its_7_nearest_Si_Å": [2.558, 2.568, 2.578]}, "saddle": {"mean_distance_from_W_to_its_6_nearest_Si_Å": [2.439, 2.455, 2.468]}, "barrier_eV": [2.255, 2.138, 2.033]}, "biaxial_strain_on_(0 0 1)_unless_another_is_named": {"strain_%": [-2.0, -1.0, 0.0, 1.0, 2.0], "stress_GPa": [-3.91, -1.9, 0.0, 1.78, 3.46], "volume_change_per_unit_strain": 1.27, "lowest_form": {"mean_distance_from_W_to_its_7_nearest_Si_Å": [2.553, 2.56, 2.568, 2.576, 2.585]}, "saddle": {"mean_distance_from_W_to_its_6_nearest_Si_Å": [2.42, 2.44, 2.455, 2.467, 2.478]}, "barrier_eV": [2.304, 2.219, 2.138, 2.036, 1.919]}, "uniaxial_stress_along_[1 1 0]_unless_another_is_named": {"strain_%": [-1.0, 0.0, 1.0], "stress_GPa": [-1.76, 0.0, 1.69], "volume_change_per_unit_strain": 0.59, "lowest_form": {"direction": ["[1 1 0]", null, "[1 -1 0]"], "mean_distance_from_W_to_its_7_nearest_Si_Å": [2.565, 2.568, 2.572]}, "saddle": {"direction": ["[1 -1 0]", null, "[1 1 0]"], "mean_distance_from_W_to_its_6_nearest_Si_Å": [2.45, 2.455, 2.461]}, "barrier_eV": [2.169, 2.138, 2.083]}}, "run_times": ["r²SCAN relaxation and search for lower states of the perfect supercell, in the DFT code (256 atoms): 158 s on 16 vCPUs (AMD EPYC).", "r²SCAN relaxation and search for lower states, in the DFT code (257 atoms): 777 s on 16 vCPUs (AMD EPYC).", "r²SCAN relaxations and searches for lower states under strain of the perfect supercell, in the DFT code, 4 runs (256 atoms): 170 to 331 s each on 16 vCPUs (AMD EPYC).", "r²SCAN relaxations and searches for lower states under strain, in the DFT code (257 atoms): 2,778 s on 16 vCPUs (AMD EPYC).", "r²SCAN saddle search and search for lower states, in the DFT code (257 atoms): 2,197 s on 16 vCPUs (AMD EPYC).", "r²SCAN saddle searches and searches for lower states under strain, in the DFT code (257 atoms): 12,750 s on 16 vCPUs (Intel Xeon).", "HSE06 relaxation and search for lower states of the perfect supercell, in the DFT code (256 atoms): 30 s on one H200.", "HSE06 relaxation and search for lower states, in the DFT code (257 atoms): 54 s on one H200.", "HSE06 saddle search and search for lower states, in the DFT code (257 atoms): 221 s on one H200.", "PBEsol relaxation and search for lower states of the perfect supercell, in the DFT code (256 atoms): 60 s on 16 vCPUs (AMD EPYC).", "PBEsol relaxation and search for lower states, in the DFT code (257 atoms): 186 s on 16 vCPUs (AMD EPYC).", "PBEsol saddle search and search for lower states, in the DFT code (257 atoms): 1,488 s on 16 vCPUs (Intel Xeon)."]}